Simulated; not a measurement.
{"formula": "La2RhCuZn4", "space_group": "Amm2", "property": "surface energy and work function", "of": {"face": "(1 0 0)", "terminations": ["LaCu, with Zn at 1.41 Å beneath it as cut", "Zn, with Zn at 0.82 Å and LaRh at 2.29 Å beneath it as cut"]}, "method": {"name": "r²SCAN on a slab", "program": "dft", "known_error": "In our r²SCAN tests, work functions were 0.2 eV too low on average and up to 0.7 (37 faces of 16 crystals), and five elements' mean surface energies within 21% of measurement; compounds' are untested."}, "notes": ["The surface stress is rough: in our test on one face of a metal, it went from 0.8 to 1.9 N/m with the mesh and the thickness.", "The cut breaks 23.9 La–Zn (3.12 to 3.33 Å), 14.3 Cu–Zn (2.54 to 2.62 Å), 4.8 La–La (3.89 Å) and 4.8 Zn–Zn (2.81 Å) bonds per nm², for the two new faces together.", "The slab's two sides differ, so its energy and stress are their means, and any pair of numbers is in the order of the terminations.", "The slab is bare and stoichiometric. A learned potential (PET-OMat) chose its cut and starting positions, from which r²SCAN relaxed it, with its middle held. A reconstruction may have been missed, and no other thickness was tried."], "values": {"mean_surface_energy_J_per_m2": 1.24, "work_function_eV": [2.51, 3.71], "mean_tensile_surface_stress_averaged_over_directions_N_per_m": 0.3, "outer_atoms_move_out_from_slab_middle_A": [{"La": -0.03, "Cu": -0.4}, {"Zn": -0.23}]}, "structure": {"cell": {"a": 7.386, "b": 4.233, "c": 9.88}, "sites": [["La", "2a", 0, 0, 0], ["La", "2b", 0.5, 0, 0.1224], ["Rh", "2a", 0, 0, 0.2666], ["Cu", "2b", 0.5, 0, 0.8387], ["Zn", "4c", 0.1989, 0, 0.7153], ["Zn", "4c", 0.3096, 0, 0.4043]], "relaxed_in": "r²SCAN", "starting_structure": "a calculated one from the Open Quantum Materials Database", "slab": {"atoms": 16, "thickness_A": 14.8, "surface_cell": {"a": 4.23, "b": 5.37, "gamma": 66.8}}}, "ground_state": {"method": "r²SCAN", "program": "dft", "energy_above_hull_meV_per_atom": 16, "magnetic_order": "none"}, "notes_on_the_results": {"notes": ["Another cut of this face gives 1.19 J/m², as the mean of its two sides."]}, "run_times": {"this_property": ["The learned potential PET-OMat, first guess at the structure, which DFT may not use (8 atoms): 9 s on 4 vCPUs (Intel Xeon).", "The learned potential PET-OMat, screening and relaxations of candidate slabs, 3 runs (at most 112 atoms): from 30 s (1 face) to 4.0 min (14 faces) on 16 vCPUs (AMD EPYC), summing to 5.4 min.", "r²SCAN relaxation in a fixed cell, 5 runs (cell with vacuum): from 27 s (16 atoms, 81 k-points, 6 steps) to 1.8 min (32 atoms, 36 k-points, 7 steps) on 16 vCPUs, summing to 5.6 min.", "r²SCAN single point, 10 runs: from 29 s (8 atoms, 1,521 k-points) to 2.1 min (16 atoms, 169 k-points, cell with vacuum) on 16 vCPUs, summing to 12 min.", "Together these used 6.1 vCPU-hours.", "These runs were for 5 cuts of its faces together."]}}